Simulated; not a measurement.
{"formula": "KBiVCl6", "space_group": "P-31c", "property": "orbital make-up of the electronic states", "method": {"name": "r²SCAN+U+rVV10 (U = 1 eV on V), with Löwdin's projections of the states", "program": "our DFT code", "known_error": "In our tests on eleven compounds of Cr to Ni, VASP's U, which acts on other orbitals than our DFT code's, gave the d states 1 to 9 points more of the valence edge, in one made the lowest empty state another band's, and moved the d states' centre up by up to 0.4 eV and the anion's p down by up to 0.6 in the five where those were compared, while another choice of orbitals often changes a share by 10 to 60% of itself."}, "notes": ["Our DFT code projects the states on free atoms' orbitals, made orthogonal by Löwdin's method, and our own script averages over energy, so counts and shares are approximate.", "A shell's centre is the mean energy of the middle 80% of its filled states, over all its element's atoms, and its marks are the means around their 10% and 90% points. Its count includes its share of the bonds, so a formally empty shell has one too.", "Energies are from the valence-band top, and states are counted down to −17 eV. A shell may have gaps between its marks, so its centre is a mean and needn't be a level. Weight in a distant band can pull a mark far out, and the centre too.", "The U lowers the filled states of the shell that it acts on and raises the empty ones, so these figures depend on its size.", "The shares of the highest filled and the lowest empty state are means over any states that are degenerate with them. Those within 0.3 eV can differ, since a flatter band nearby can outweigh that state.", "The rest of the states lies in shells that aren't named, such as most elements' outer s, or in no orbital, as between the atoms. Most metals' empty p shells aren't projected on, so their neighbours' counts and shares take in part of that weight.", "These states are calculated without spin–orbit coupling, which would split Bi 6p.", "The remaining notes are on the crystal's structure and ground state.", "In our tests on five chlorides and bromides, the gap in r²SCAN with a U was up to 1.5 eV too narrow.", "With spin–orbit coupling a gap in r²SCAN+U+rVV10 is usually too narrow, so it needn't be nearer the real one than the gap without.", "r²SCAN+U+rVV10 can choose the wrong magnetic order, or give one to a crystal that really has none."], "caution": "The crystal's structure or ground state is in some doubt; see the notes after the results.", "structure": {"cell": {"a": 6.778, "c": 13.124}, "sites": [["K", "2b", 0, 0, 0], ["Bi", "2c", "1/3", "2/3", 0.25], ["V", "2d", "2/3", "1/3", 0.25], ["Cl", "12i", 0.0242, 0.379, 0.6376]], "relaxed_in": "r²SCAN+U+rVV10 (U = 1 eV on V)", "starting_structure": "a calculated one from the Alexandria database"}, "values": {"filled_shells": {"K 3p": {"electrons_per_atom": 6.0, "centre_eV": -13.27, "lower_mark_eV": -13.3, "upper_mark_eV": -13.2}, "Bi 6s": {"electrons_per_atom": 2.0, "centre_eV": -10.51, "lower_mark_eV": -14.4, "upper_mark_eV": -3.1}, "Bi 6p": {"electrons_per_atom": 1.8, "centre_eV": null, "lower_mark_eV": null, "upper_mark_eV": -4.2}, "V 3d": {"electrons_per_atom": 3.6, "centre_eV": -0.93, "lower_mark_eV": -4.1, "upper_mark_eV": -0.1}, "Cl 3p": {"electrons_per_atom": 5.5, "centre_eV": -3.59, "lower_mark_eV": -5.1, "upper_mark_eV": -2.5}}, "shares_within_0.3_eV_of_the_valence_band_top_percent": {"V 3d": 86, "Cl 3p": 12, "Bi 6p": 1, "the rest": 1}, "shares_within_0.3_eV_of_the_conduction_band_bottom_percent": {"Bi 6p": 62, "Cl 3p": 21, "V 3d": 7, "the rest": 10}, "shares_of_the_highest_filled_state_percent": {"V 3d": 80, "Cl 3p": 18, "Bi 6s": 1, "the rest": 1}, "shares_of_the_lowest_empty_state_percent": {"Bi 6p": 63, "Cl 3p": 21, "the rest": 16}, "other_spins_edge_below_the_valence_band_top_eV": 1.96, "other_spins_edge_above_the_conduction_band_bottom_eV": 0.04, "top_and_bottom_have_opposite_spins": false}, "ground_state": {"method": "r²SCAN+U+rVV10", "program": "our DFT code", "energy_above_hull_meV_per_atom": 27, "magnetic_order": "ferromagnetic", "kind_of_order_is_decided_in_this_method": false}, "notes_on_the_results": {"notes": ["Part of Bi 6p lies far down, among the s bands, which pull its lower mark down to −15.9 eV, and can pull its centre too, which comes out at −6.38 eV, so neither is given as a value.", "The highest energy at which K 3p holds most of the states is −13.19 eV, and the next band begins 2.05 eV above that.", "The remaining notes are on the crystal's structure and ground state.", "The magnetic order is undecided, since the lowest states are too close to rank with confidence.", "The gap depends on the order: in r²SCAN+U+rVV10 and on the same k-points, another state, with opposed spins and no net moment, has a gap that is 0.06 eV wider."]}, "run_times": {"this_property": ["Our DFT code, r²SCAN+U+rVV10 single point with density of states (18 atoms, 75 k-points, 500-point k-mesh for the density of states, spin-polarised): 55 s on 16 vCPUs (Intel Xeon)."]}}